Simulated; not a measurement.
{"formula": "GaN", "space_group": "P6_3mc", "property": "point defect", "of": {"defect": "Ni on Ga's site"}, "method": {"name": "r²SCAN supercell at one k-point, searched from several starting structures in PBEsol, corrected for its size, and set against HSE06's band edges", "program": "VASP 6.6.1, with our DFT code for the band edges and the permittivity, and pydefect 0.10.1 for the correction", "known_error": "Twenty-nine levels of Ti to Cu, nearly all in tetrahedral semiconductors, were 0.2 eV from measured ones on average, but both in gaps of over 3.5 eV were 0.8 too high; formation energies were 0.5 eV off for Schottky and Frenkel pairs, nearly all in halides, and a like calculation of neutral oxygen vacancies was 0.8 eV off. This method failed a later check on 3d metals on a host atom's site, though it would have passed without the cases in Ge. It missed 8 of 35 measured levels, and we allowed at most a fifth. With each missed one put at a band edge, it was off by 19% of the gap on average, and a guess of mid-gap by 23%. That leaves out 10 more, which it hadn't been run for. Of the 19 in hosts other than Ge it missed 1, and was off by 10%, against that guess's 24%."}, "notes": ["Charges from +3 to −3 were calculated, in a supercell of 72 atoms whose images lie 9.5 Å apart. There, at one mean-value k-point, away from Γ, VASP relaxed 39 defect structures with PBEsol, and then, with r²SCAN, the best at each charge that the defect held. A relaxation stops, often at its first step in the second functional, once it is predicted to gain under 4 meV more in the first or 8 meV in the second, and that gain is counted. One that runs out of steps may have up to 50 meV left. The size correction (after Kumagai and Oba) uses a static permittivity of 9.6 to 10.6 by axis.", "N₂ is taken as no richer than at 1000 K and 1 bar, and all else is at 0 K.", "The remaining notes are on the crystal's structure and ground state.", "The gap in r²SCAN is typically 20 to 30% too narrow, by our tests."], "caution": "Some of these results are doubtful; see the notes after them.", "structure": {"cell": {"a": 3.183, "c": 5.183}, "sites": [["Ga", "2b", "1/3", "2/3", 0], ["N", "2b", "1/3", "2/3", 0.3768]], "relaxed_in": "r²SCAN", "starting_structure": "a calculated one from the Materials Project"}, "values": {"host_band_gap_eV": 3.2, "stable_charges": [0, -1], "further_charges_may_be_stable": true, "transition_levels": [{"charges": "0/-1", "above_valence_band_eV": 2.11, "below_conduction_band_eV": 1.08}], "formation_energy_with_fermi_level_at_valence_band_top_eV": {"0": 3.26, "-1": 5.38, "-2": 9.56}, "formation_energy_with_fermi_level_in_mid_gap_eV": 3.26, "growth_for_these_energies": {"favours_the_defect": "most", "chemical_potentials_from_elements_at_0_K_eV": {"Ni": -0.65, "Ga": -0.28}, "in_equilibrium_with": ["N₂ gas at 1000 K and 1 bar", "solid Ni₂Ga₃ from the Materials Project"]}, "unpaired_electrons": {"0": 3, "-1": 2}, "capture_of_a_carrier": {"charge_before": -1, "captures": "hole", "zero_phonon_line_eV": 2.11, "relaxation_energy_eV": 0.39, "mean_phonon_energy_meV": 68, "huang_rhys_factor": 5.8, "classical_barrier_to_nonradiative_capture_eV": 1.87, "emission_peak_if_radiative_eV": 1.72, "emission_width_at_300_K_eV": 0.42}}, "ground_state": {"method": "r²SCAN", "program": "our DFT code", "energy_above_hull_meV_per_atom": 0, "magnetic_order": "none"}, "notes_on_the_results": {"notes": ["Aligned by the mean electrostatic potential, HSE06's valence-band top lies 0.56 eV below r²SCAN's, and its conduction-band bottom 0.30 eV above r²SCAN's, whose gap is 2.34 eV with the supercell's settings. Unless it is said below, a deep level stays put while those edges move, so its depth changes by that edge's shift.", "With r²SCAN, VASP also ran the states that are stable or nearly so in a larger supercell, of 140 atoms whose images lie 12.2 Å apart, but at a charge of +1, a carrier that was held in the first cell didn't stay localised there. So they all keep the first cell's energies, of which that state's is less sure than usual.", "It isn't clear whether one of its orbitals shifts with a band edge from r²SCAN to HSE06, which leaves its donor level (between 2.75 and 3.20 eV below the conduction-band bottom) unsettled.", "At a charge of −1, with two unpaired electrons and 84% of the atoms' spin on one Ni, it has 4 N at 1.99 Å, where Ga had 4 N at 1.95 Å. At a charge of 0, with three unpaired electrons and 66% of the atoms' spin on one Ni, it has 4 N at 1.94 Å, where Ga had 4 N at 1.95 Å. At a charge of +1, with two unpaired electrons and 67% of the atoms' spin on one Ni, it has 4 N at 1.91 Å, where Ga had 4 N at 1.95 Å.", "At a charge of −1 the defect can capture a hole from the valence-band top, which frees 2.11 eV. The atoms then move, by 1.1 amu^½ Å in mass-weighted distance, and give 0.39 eV to phonons, so the emission peaks at 1.72 eV. Of that relaxation, 0.17 eV is the correction for the cell's size, mostly for the ions' polarisation beyond it. The motion and its forces are only those within the cell. By the forces that set off that motion, the phonons' mean energy is 68 meV, and so the Huang–Rhys factor is 5.8. That makes the band 0.39 eV wide at half its height in the cold, and 0.42 eV at 300 K. The two states' parabolas cross 1.9 eV up, which is the classical barrier to capture without light. Any error in HSE06's gap passes into these energies. Stiff modes rule the phonons' mean energy, so the Huang–Rhys factor is a lower bound. This isn't the light of a transition within Ni's own d or f shells, which wasn't calculated. In our tests in GaN, this method's emission peaks were 0.15 to 0.9 eV too low.", "Where Ni has a partly filled d or f shell, its levels are less sure, since r²SCAN misplaces such a shell. At a charge of +3 a state with two unpaired electrons lay lowest in PBEsol, but had some of its charge in a band. So the one that was kept, with no unpaired electrons, may be an excited state, and that charge more stable than it seems.", "The energy at a charge of +1 turns on whether one of its orbitals shifts with a band edge from r²SCAN to HSE06, so neither that nor its levels are settled. Whether a charge more positive than 0 is stable isn't known, since that turns on an energy that this method can't give.", "These numbers aren't settled, and are only for information. With the Fermi level at the valence-band top, the formation energy came out at 3.42 eV at a charge of +3, 3.37 eV at +2 and 2.82 eV at +1. Counted from the valence-band top, the runs put the level (+1/0) at 0.44 eV.", "With the Fermi level at the valence-band top, the formation energy is 14.49 eV at a charge of −3. By these runs that charge is never stable, and in a larger cell the defect may not keep it.", "Only the nearest neighbours are listed, so longer bonds may be left out. HSE06 often makes so wide a gap too narrow, by a few tenths of an eV or, in the widest, by over 2 eV, so levels may lie further from one edge or both than is given, and one just inside the true gap may be missed. The edges' error also passes into the formation energies of charged states, and of those with a shallow or localised carrier.", "The functionals r²SCAN and HSE06 agree that this defect can turn negative (an acceptor level), and that it is stable at a charge of 0 and −1. A level counts here however deep it is, and needn't dope the crystal. Further charges may be stable in r²SCAN. The defect has no settled list of charges in DD-RSH-CAM. The one level that can be compared is (0/−1): r²SCAN and HSE06 put it 66% and 54% of the way up their gaps, and differ by 12% of the gap. Levels that aren't settled in DD-RSH-CAM are left out of this comparison, and the functionals may differ more on those. These results aren't independent: each hybrid starts from r²SCAN's structures and spins and tries no other charge, and r²SCAN takes HSE06's band edges.", "Across a series of dopants on Ga's site in this crystal, r²SCAN, HSE06 and DD-RSH-CAM mostly agree on the trend of the levels that all three give as values. Among 13 dopants, 24 pairs of those levels have the same charges and lie at least 5% of the gap apart in some functional, and all three put 23 of these pairs in the same order. That leaves out any level that one of them doesn't settle, on which they may agree less. On whether a dopant can turn positive, negative, both or neither anywhere in the gap, they agree for 11 of the 13 whose stable charges all three give."]}, "run_times": {"this_property": ["Our DFT code, r²SCAN single point (4 atoms, 245 k-points): 5 s on 4 vCPUs (AMD EPYC).", "Our DFT code, HSE06 single point (4 atoms, 245 k-points): 9 s on 16 vCPUs (AMD EPYC).", "Our DFT code, r²SCAN single point with band energies (4 atoms, 486 k-points, bands at 4 k-points): 3 s on 4 vCPUs (AMD EPYC).", "Our DFT code, r²SCAN DFPT Γ-point phonons, permittivity and Born charges with their ground state (4 atoms, 486 k-points, further k-points of its own for the field's response): 17 s on 4 vCPUs (AMD EPYC).", "pydefect, finite-size charge corrections, 46 runs: 2 to 3 s each on 4 vCPUs, summing to 99 s.", "Its runs, timed or not, include those on the perfect crystal, and any on an element, but not those behind its hull of competing phases."]}}